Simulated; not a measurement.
{"formula": "NbFeRuIr", "space_group": "Pmmm", "property": "magnetic ground state among collinear orders", "method": {"name": "r²SCAN", "program": "dft", "known_error": "On metals of V to Ni other than oxides and halides in our tests, it told rightly whether a magnet has a net moment or is an antiferromagnet in 82 of 96, made strong magnets' net moments 14% too large on average, and gave moments to 13 of 22 that have no magnetic order. Its competing phases and elements may have used any of our builds. Put on one zero, their energies agreed within 0.13 meV per atom in nine of ten, but about one magnetic run in fifty ended in another state."}, "notes": ["The moments are spins alone, and a site's is that within a sphere whose radius is about 0.4 of its atom's shortest bond.", "The values with spin–orbit coupling rest on a further run, with no atom moved and the spins started along c. All the others leave it out.", "r²SCAN puts the magnetic metals Cr, Fe and Co too low in energy beside many of their compounds, so one that has been made can seem unstable, most of all where that element is among its competing phases.", "Plain r²SCAN's moments in the antiferromagnetic metals that we tested were about right where the measured ones are large, but 1 to 2 μB too high where those are about 2 μB or less. Plain r²SCAN also gives moments, small or large, to many metals that have no magnetic order."], "caution": "Some of these results are doubtful; see the notes after them.", "values": {"magnetic_order": "antiferromagnetic", "kind_of_order_is_decided_in_this_method": true, "net_moment_μB_per_formula_unit": 0.0, "site_moments_μB": {"Fe": [2.92, -2.92]}, "with_spin_orbit": {"sizes_of_spin_moments_μB": {"Fe": 2.91}}, "without_it_on_the_same_k_points": {"sizes_of_spin_moments_μB": {"Fe": 2.92}}, "list_of_orders": [{"order": "the ground state's order (spins opposed in none of the Fe–Fe pairs at 3.57 Å, all at 3.96 Å and all at 4.06 Å)", "energy_meV_per_magnetic_atom": -183}, {"order": "spins opposed in none of the Fe–Fe pairs at 3.57 Å, none at 3.96 Å and all at 4.06 Å", "energy_meV_per_magnetic_atom": -112}, {"order": "spins opposed in all of the Fe–Fe pairs at 3.57 Å, none at 3.96 Å and all at 4.06 Å", "energy_meV_per_magnetic_atom": -47}, {"order": "parallel spins", "energy_meV_per_magnetic_atom": 0}]}, "structure": {"cell": {"a": 3.565, "b": 3.964, "c": 4.061}, "sites": [["Nb", "1a", 0, 0, 0], ["Fe", "1g", 0, 0.5, 0.5], ["Ru", "1f", 0.5, 0.5, 0], ["Ir", "1d", 0.5, 0, 0.5]], "relaxed_in": "r²SCAN", "starting_structure": "a calculated one from the Alexandria database"}, "ground_state": {"method": "r²SCAN", "program": "dft", "energy_above_hull_meV_per_atom": 67}, "notes_on_the_results": {"notes": ["By their coarse meshes of k-points, the list's energies can be several meV off.", "Spins are parallel out to 3.57 Å, and opposed in all of the Fe–Fe pairs at 3.96 Å and in all at 4.06 Å. The spins form alternating (011) layers, 2.8 Å apart.", "This is the lowest state found from 16 collinear starts. The list's distances and energies, per Fe, are from rougher runs with fewer k-points, on one structure close to the final one. With the two compared states relaxed and with the full k-points, this state lies 132 meV per Fe below parallel spins. The list leaves out further states, from +18.9 up."]}}